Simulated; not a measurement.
{"material": "amorphous SiO₂/largely crystalline HfO₂ with an oxide layer of 75% Ho and 25% Ce", "family": "dipole layers between amorphous silica and largely crystalline hafnia", "design": {"dopant": "Ho", "codopant": "Ce", "share": 25}, "added_cations_1e14_per_cm2": {"Ce": 1.81, "Ho": 5.44}, "method": "Learned potentials made this structure. NEP89 quenched the two films, and PET-MAD relaxed them, and then, with every mass set to 25 u, melted the middle of the stack at 5000 K, held it at 3200 K for 4.5 ps, cooled it to 1400 K in 9 ps and then to 100 K, and relaxed it. r²SCAN in our DFT code at 500 eV (PAW, Γ point, dipole correction) then relaxed it for up to 12 steps, towards 0.12 eV/Å. Atoms tagged 0 stayed where the potentials put them, and those tagged 2 moved as one body. The undoped stacks' and crystalline oxides' values were calculated beforehand in our DFT code, with the same PAW files. A threshold shift is the vacuum step of a blank, which is the same stack with a layer of HfO₂, less this stack's. The learned potential is poor for open 4f shells, so it melted Y in place of Ho, and only the DFT relaxation tells the two apart. There Ho is trivalent, with its 4f electrons held in the core, so their levels are left out of the gap.", "check_against_measurements": "This method missed its check: for six elements, differences between mean shifts were 0.32 V off, where 0.25 was allowed and predicting no change gives 0.44. That supports a large change's direction, and not its size. The other quantities are unchecked. No measured shift was compared for Ce. No measured shift was compared for Ho.", "limits": "There is no silicon channel, gate metal or fixed charge, and the layer was put at the interface by hand. The potentials have no explicit long-range electrostatics. PET-MAD's energies favour large dipoles more than r²SCAN's do, so it probably exaggerates differences between layers. The slab's free faces can set its gap. The melt's height is fixed by an assumed volume for each oxide, which the added thickness mostly repeats.", "note": "This is one small glass. Its step scatters from glass to glass by 0.6 to 1.2 V, depending on the layer, so only the mean of many is a prediction. A state's shares are as our DFT code divides it among the atoms, and another division would give other shares.", "caution": "Some of these results are doubtful; see the notes after them.", "zero_of_the_shifts": "The blank only adds HfO₂ to HfO₂, which should shift nothing, yet its vacuum step lies 0.26 ± 0.05 V from that of the stack with no layer, for an unknown cause. So the zero of these shifts is unsure by about that much, and those from the blank were mostly more negative than the measured ones.", "threshold_shift_of_all_cells_V": {"mean": -0.411, "standard_error": 0.067, "cells": 126, "mean_from_the_stack_with_no_layer": -0.133}, "r2SCAN": {"vacuum_step_hafnia_less_silica_eV": -0.663, "slab_gap_eV": 1.771, "highest_filled_state_shares": {"O": 0.95, "Si": 0.0, "Hf": 0.04, "Ce": 0.0, "Ho": 0.0}, "lowest_empty_state_shares": {"O": 0.04, "Si": 0.0, "Hf": 0.0, "Ce": 0.96, "Ho": 0.0}, "threshold_shift_V": -0.908, "largest_force_left_eV_per_angstrom": 0.073, "dopants": {"Ce": {"effective_coordination_number": 5.51, "oxygen_bond_angstrom": 2.239, "share_of_its_oxygens_on_Si": 0.31, "share_of_its_oxygens_on_Hf": 0.92}, "Ho": {"effective_coordination_number": 4.9, "oxygen_bond_angstrom": 2.219, "share_of_its_oxygens_on_Si": 0.5, "share_of_its_oxygens_on_Hf": 0.59}}, "Si_O_Si_bridges": 40, "oxygens_on_one_Si": 17, "O_O_bonds": 0}, "structure_from_the_learned_potentials": {"cell_angstrom": [10.5, 10.5, 29.0], "elements": "O Si Si O O Si Si O O Si O O O O O O Si Si O O O O O Si O O O O O Si O O Si Si Si O O O O O Si O Si O O Si O Si O O O O O O Si Si Si O Si O Si O O O O O Si Si Si O O O O O O O Hf O O Hf Hf O Hf O Hf O O Hf O O O Hf O O Hf O Hf O O Hf O O O O Hf O O O Hf Hf O O O Hf O Hf O Hf O O O Hf O Hf O Hf O O O Hf O O Hf O O Hf O Hf O O O Hf O O O Ce O O O Ho O Ce O Ho O O O O O O Ho Ho O Ho Ho", "tags": "011101101001001000001100111100000101100011010011010001100011010011011000122121121211212112122221111211222212211222212111211221121211122122112122111111111111111111111", "positions_angstrom": [[3.617, 1.126, 7.262], [1.487, 1.197, 10.639], [8.452, 1.486, 11.96], [8.406, 1.175, 10.316], [2.63, 7.328, 5.435], [7.956, 6.087, 12.371], [3.768, 3.834, 13.188], [6.095, 4.151, 5.672], [8.863, 3.735, 19.1], [1.507, 3.139, 6.058], [9.418, 0.23, 5.889], [2.314, 8.286, 9.971], [2.141, 4.634, 5.819], [0.182, 6.115, 5.881], [5.977, 3.199, 10.167], [10.441, 2.784, 5.725], [6.279, 2.517, 5.862], [1.749, 6.162, 6.211], [7.219, 9.412, 6.74], [8.988, 1.961, 7.812], [5.756, 9.809, 13.057], [9.182, 2.864, 12.426], [2.459, 2.173, 5.161], [8.832, 9.543, 6.841], [9.115, 5.505, 13.355], [5.048, 8.172, 11.191], [10.396, 8.126, 10.512], [1.658, 8.025, 12.648], [9.32, 8.074, 6.445], [2.61, 7.685, 8.531], [4.846, 8.746, 6.202], [6.202, 2.205, 7.461], [6.778, 5.261, 6.662], [7.612, 2.519, 18.943], [9.443, 6.507, 6.817], [0.373, 1.208, 9.484], [6.898, 1.615, 12.465], [1.699, 2.822, 7.653], [9.465, 6.393, 8.448], [7.808, 2.2, 5.41], [1.3, 8.601, 11.206], [5.873, 5.946, 10.231], [3.26, 8.761, 5.978], [0.411, 5.509, 10.468], [5.09, 1.649, 5.146], [9.194, 1.832, 6.187], [2.904, 1.577, 9.801], [5.622, 8.201, 12.771], [9.324, 9.931, 8.34], [8.5, 6.484, 10.905], [3.969, 6.852, 8.844], [2.619, 8.9, 7.456], [6.53, 4.688, 8.162], [1.534, 10.243, 11.354], [5.852, 4.598, 11.105], [3.077, 2.262, 8.289], [6.088, 8.315, 7.108], [6.265, 6.781, 6.618], [9.868, 6.631, 10.034], [1.233, 2.213, 11.838], [3.602, 1.123, 5.631], [4.473, 4.507, 11.895], [8.343, 5.433, 6.318], [1.749, 6.509, 7.818], [9.162, 0.294, 12.785], [4.443, 7.44, 17.871], [5.746, 3.326, 8.539], [9.36, 0.925, 9.023], [5.212, 7.336, 9.784], [5.972, 8.356, 8.741], [3.092, 10.142, 5.128], [4.138, 3.494, 8.389], [9.042, 1.797, 15.15], [0.222, 7.903, 21.848], [0.27, 9.654, 23.803], [1.299, 9.688, 20.272], [1.636, 9.652, 22.328], [4.112, 9.374, 15.903], [6.698, 2.725, 20.301], [6.885, 2.646, 22.347], [0.36, 7.96, 19.65], [5.474, 0.9, 21.858], [8.854, 3.827, 14.735], [1.931, 0.015, 14.839], [9.477, 4.397, 23.439], [0.369, 3.472, 14.417], [8.329, 9.65, 23.868], [0.122, 4.564, 19.718], [6.525, 1.177, 18.366], [7.996, 4.396, 22.06], [9.21, 4.912, 16.348], [6.885, 6.147, 22.346], [3.072, 9.65, 23.863], [8.331, 6.15, 23.868], [1.636, 2.652, 22.326], [7.212, 9.794, 16.336], [5.392, 7.831, 19.654], [6.328, 5.736, 16.376], [5.128, 1.723, 15.702], [6.888, 9.648, 22.342], [4.094, 6.078, 19.935], [6.734, 9.687, 20.139], [5.515, 2.646, 23.819], [5.47, 4.395, 21.86], [1.635, 6.152, 22.328], [2.751, 7.903, 22.044], [8.762, 1.293, 19.005], [8.0, 7.898, 22.055], [9.475, 7.899, 23.438], [2.545, 2.655, 18.46], [6.648, 5.939, 20.03], [5.471, 7.891, 21.86], [8.33, 2.646, 23.872], [9.477, 0.899, 23.437], [5.516, 6.144, 23.819], [3.46, 0.723, 16.108], [0.22, 4.401, 21.847], [5.018, 0.746, 19.733], [4.246, 9.459, 19.817], [6.644, 3.67, 18.056], [0.272, 2.652, 23.804], [5.476, 3.822, 16.199], [1.577, 7.799, 18.181], [4.218, 4.4, 23.441], [5.515, 9.648, 23.81], [2.833, 6.305, 18.293], [1.438, 6.144, 20.213], [2.754, 0.9, 22.042], [9.594, 6.33, 19.218], [4.218, 7.899, 23.441], [3.758, 1.008, 18.078], [2.521, 2.646, 16.327], [0.155, 0.728, 19.618], [2.75, 4.404, 22.044], [0.271, 6.15, 23.805], [7.722, 9.935, 18.318], [0.224, 0.906, 21.846], [4.22, 0.899, 23.439], [4.024, 2.665, 19.964], [1.154, 2.706, 20.14], [8.002, 0.898, 22.052], [5.21, 4.37, 19.731], [3.073, 2.651, 23.855], [3.073, 6.153, 23.86], [4.24, 4.296, 14.691], [7.936, 5.71, 17.925], [4.07, 4.341, 17.864], [6.973, 7.961, 18.198], [1.155, 1.223, 18.08], [7.062, 0.941, 14.799], [2.309, 4.532, 13.228], [1.862, 4.517, 15.58], [2.476, 6.451, 16.041], [0.404, 4.271, 12.168], [4.652, 7.608, 13.918], [7.028, 4.747, 12.172], [3.932, 2.229, 12.978], [9.596, 9.416, 18.92], [7.033, 7.344, 12.898], [1.447, 4.516, 18.132], [5.74, 7.967, 16.189], [0.305, 1.223, 13.889], [6.96, 3.323, 14.993], [2.642, 8.309, 14.602], [5.05, 0.948, 11.781]]}, "structure_after_r2SCAN": {"cell_angstrom": [10.5, 10.5, 29.0], "elements": "O Si Si O O Si Si O O Si O O O O O O Si Si O O O O O Si O O O O O Si O O Si Si Si O O O O O Si O Si O O Si O Si O O O O O O Si Si Si O Si O Si O O O O O Si Si Si O O O O O O O Hf O O Hf Hf O Hf O Hf O O Hf O O O Hf O O Hf O Hf O O Hf O O O O Hf O O O Hf Hf O O O Hf O Hf O Hf O O O Hf O Hf O Hf O O O Hf O O Hf O O Hf O Hf O O O Hf O O O Ce O O O Ho O Ce O Ho O O O O O O Ho Ho O Ho Ho", "tags": "011101101001001000001100111100000101100011010011010001100011010011011000122121121211212112122221111211222212211222212111211221121211122122112122111111111111111111111", "positions_angstrom": [[3.617, 1.126, 7.262], [1.454, 1.138, 10.6], [8.327, 1.39, 11.829], [8.311, 1.154, 10.197], [2.63, 7.328, 5.435], [7.897, 6.055, 12.345], [3.585, 3.738, 12.926], [6.095, 4.151, 5.672], [8.703, 3.465, 18.754], [1.507, 3.139, 6.058], [9.418, 0.23, 5.889], [2.278, 8.257, 9.96], [2.141, 4.634, 5.819], [0.182, 6.115, 5.881], [6.001, 3.208, 10.151], [10.441, 2.784, 5.725], [6.279, 2.517, 5.862], [1.749, 6.162, 6.211], [7.219, 9.412, 6.74], [8.988, 1.961, 7.812], [5.612, 9.717, 13.096], [8.937, 2.824, 12.291], [2.459, 2.173, 5.161], [8.832, 9.543, 6.841], [9.069, 5.425, 13.275], [5.026, 8.211, 11.136], [10.322, 8.134, 10.464], [1.549, 7.922, 12.573], [9.32, 8.074, 6.445], [2.61, 7.685, 8.531], [4.846, 8.746, 6.202], [6.202, 2.205, 7.461], [6.778, 5.261, 6.662], [7.47, 2.253, 18.575], [9.443, 6.507, 6.817], [0.367, 1.155, 9.43], [6.764, 1.404, 12.308], [1.699, 2.822, 7.653], [9.465, 6.393, 8.448], [7.808, 2.2, 5.41], [1.233, 8.564, 11.162], [5.878, 5.954, 10.224], [3.26, 8.761, 5.978], [0.404, 5.52, 10.439], [5.09, 1.649, 5.146], [9.194, 1.832, 6.187], [2.881, 1.544, 9.782], [5.542, 8.126, 12.721], [9.324, 9.931, 8.34], [8.458, 6.42, 10.879], [3.969, 6.852, 8.844], [2.619, 8.9, 7.456], [6.53, 4.688, 8.162], [1.54, 10.191, 11.318], [5.789, 4.59, 11.075], [3.077, 2.262, 8.289], [6.088, 8.315, 7.108], [6.265, 6.781, 6.618], [9.838, 6.62, 10.028], [1.065, 2.129, 11.772], [3.602, 1.123, 5.631], [4.339, 4.505, 11.721], [8.343, 5.433, 6.318], [1.749, 6.509, 7.818], [9.12, 0.203, 12.564], [4.307, 7.161, 17.543], [5.746, 3.326, 8.539], [9.346, 0.913, 8.993], [5.211, 7.33, 9.764], [5.972, 8.356, 8.741], [3.092, 10.142, 5.128], [4.138, 3.494, 8.389], [8.904, 1.585, 14.954], [0.062, 7.631, 21.476], [0.11, 9.383, 23.43], [1.15, 9.412, 19.902], [1.476, 9.381, 21.956], [3.988, 9.146, 15.701], [6.538, 2.412, 19.928], [6.725, 2.374, 21.974], [0.207, 7.698, 19.281], [5.314, 0.629, 21.486], [8.694, 3.596, 14.498], [1.803, -0.232, 14.61], [9.317, 4.125, 23.066], [0.212, 3.261, 14.184], [8.169, 9.378, 23.496], [-0.046, 4.301, 19.356], [6.411, 0.931, 17.946], [7.836, 4.124, 21.687], [9.08, 4.68, 16.104], [6.725, 5.875, 21.974], [2.912, 9.379, 23.49], [8.171, 5.878, 23.496], [1.476, 2.38, 21.953], [7.096, 9.51, 16.001], [5.245, 7.588, 19.305], [6.164, 5.504, 16.06], [4.962, 1.499, 15.373], [6.728, 9.376, 21.969], [3.953, 5.827, 19.624], [6.601, 9.449, 19.77], [5.355, 2.374, 23.446], [5.31, 4.124, 21.488], [1.475, 5.881, 21.955], [2.591, 7.631, 21.672], [8.626, 1.028, 18.662], [7.84, 7.626, 21.682], [9.315, 7.627, 23.066], [2.395, 2.402, 18.142], [6.505, 5.677, 19.678], [5.311, 7.62, 21.487], [8.17, 2.374, 23.499], [9.317, 0.628, 23.064], [5.356, 5.873, 23.446], [3.318, 0.483, 15.834], [0.06, 4.13, 21.474], [4.913, 0.517, 19.378], [4.131, 9.23, 19.446], [6.473, 3.427, 17.73], [0.112, 2.38, 23.431], [5.31, 3.596, 15.898], [1.42, 7.544, 17.809], [4.058, 4.128, 23.068], [5.355, 9.377, 23.437], [2.684, 6.047, 17.996], [1.304, 5.875, 19.832], [2.594, 0.629, 21.67], [9.44, 6.058, 18.902], [4.059, 7.627, 23.068], [3.64, 0.794, 17.775], [2.374, 2.391, 16.006], [0.022, 0.455, 19.247], [2.59, 4.133, 21.672], [0.111, 5.878, 23.432], [7.601, 9.677, 17.968], [0.064, 0.634, 21.474], [4.06, 0.627, 23.066], [3.873, 2.427, 19.64], [0.991, 2.433, 19.767], [7.842, 0.627, 21.679], [5.05, 4.116, 19.39], [2.913, 2.38, 23.482], [2.913, 5.881, 23.487], [4.048, 4.116, 14.444], [7.758, 5.477, 17.623], [3.889, 4.104, 17.541], [6.836, 7.705, 17.868], [1.047, 0.924, 17.717], [6.904, 0.724, 14.607], [2.124, 4.418, 12.981], [1.692, 4.289, 15.333], [2.342, 6.204, 15.775], [0.221, 4.148, 12.011], [4.536, 7.422, 13.755], [6.891, 4.758, 12.219], [3.779, 2.146, 12.657], [9.473, 9.152, 18.523], [6.996, 7.341, 12.866], [1.281, 4.252, 17.779], [5.615, 7.735, 15.897], [0.206, 1.039, 13.761], [6.813, 3.074, 14.746], [2.498, 8.082, 14.492], [4.918, 0.738, 11.688]]}, "notes_on_the_results": {"known_limit": "Where our DFT code holds a lanthanide's 4f shell in the core, it uses pslibrary's PAW files with an added f projector. That projector was set by agreement with VASP, so a repeat in VASP isn't wholly independent. "}, "run_times": ["melt and quench of 2 cells with the learned potential PET-MAD, 64 runs (165 atoms): 2,097 to 5,542 s each on 4 vCPUs (AMD EPYC, Intel Xeon).", "r²SCAN relaxation in our DFT code, 128 runs (165 atoms): 341 to 6,477 s each on 16 vCPUs (AMD EPYC, Intel Xeon).", "HSE06 single point in our DFT code, 4 runs (165 atoms): 601 to 777 s each on 16 vCPUs (AMD EPYC)."]}